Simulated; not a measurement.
{"formula": "Sr2RhIrO8", "space_group": "P-1", "property": "Bader charges", "method": {"name": "r²SCAN, with Bader's analysis of the density", "program": "our DFT code", "known_error": "In our tests on over 100 crystals, our DFT code's and VASP's mean charges of an element differed by 0.01 e in the median, and by about 0.3 e at most, in perchlorates, where our DFT code's match a calculation with all the electrons."}, "notes": ["Sites are numbered by element in the order of the structure's list, and are given only where an element's atoms differ by 0.05 e or more.", "A Bader charge is not an oxidation state: in a salt it's usually smaller, and in an alloy it also counts how the atoms share the space.", "Our own script averages the atoms' charges, and gives any maximum of the density on a bond between two like atoms of a non-metal or metalloid to those atoms.", "The values leave out spin–orbit coupling.", "The remaining notes are on the crystal's structure and ground state.", "The ground state's two gaps alone don't show whether spin–orbit coupling has inverted the bands.", "The magnetic orders were compared without spin–orbit coupling, which is strong on Rh, and can change which is lowest.", "r²SCAN can choose the wrong magnetic order, or give one to a crystal that really has none."], "caution": "The crystal's structure or ground state is in some doubt; see the notes after the results.", "structure": {"cell": {"a": 5.22, "b": 6.097, "c": 6.138, "alpha": 76.14, "beta": 69.93, "gamma": 74.52}, "sites": [["Sr", "2i", 0.3813, 0.8225, 0.3391], ["Rh", "1a", 0, 0, 0], ["Ir", "1c", 0, 0.5, 0], ["O", "2i", 0.1938, 0.0307, 0.6788], ["O", "2i", 0.2121, 0.6789, 0.0684], ["O", "2i", 0.2127, 0.5301, 0.6992], ["O", "2i", 0.2273, 0.1881, 0.0557]], "relaxed_in": "r²SCAN", "starting_structure": "a calculated one from the Alexandria database"}, "values": {"mean_charges_e": {"Sr": 1.67, "Rh": 1.75, "Ir": 2.43, "O": -0.94}, "charges_of_unlike_sites_e": {"O1": -0.99, "O2": -0.9, "O3": -0.89, "O4": -0.98}, "mean_basin_volumes_Å3": {"Sr": 16.8, "Rh": 10.3, "Ir": 10.6, "O": 14.7}}, "ground_state": {"method": "r²SCAN", "program": "our DFT code", "energy_above_hull_meV_per_atom": 93, "magnetic_order": "antiferromagnetic"}, "notes_on_the_results": {"notes": ["The remaining notes are on the crystal's structure and ground state.", "Without a U, the gap in r²SCAN of a compound with moments on an open d shell can be several times too narrow."]}, "run_times": {"this_property": ["Our DFT code, r²SCAN single point with Bader charges (24 atoms, 105 k-points, spin-polarised): 63 s on 16 vCPUs (Intel Xeon)."]}}